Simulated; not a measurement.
{"formula": "Pr4Mn2As5", "space_group": "P-3m1", "property": "electric field gradients and quadrupole couplings", "method": {"name": "r²SCAN", "program": "our DFT code", "known_error": "In our tests on 74 crystals, none a known magnet or with a U, 83 quadrupole couplings lay typically 10% from the measured ones, but small ones can be far off, and in four salts with nearly degenerate d orbitals Fe's Mössbauer splittings were mostly 1.6 to 3 times too large."}, "notes": ["The gradients are for atoms at rest. Vzz is the tensor's principal value of largest size. A coupling is the size of eQVzz/h, for the isotope's tabulated quadrupole moment Q (Stone, IAEA, INDC(NDS)-0833, 2021). A site's number counts its element's sites in the structure's order.", "The gradients are those of the magnetic state, whose order, uneven filling of the orbitals or slight distortion can give a site a gradient or an asymmetry that the structure's symmetry forbids. Where it makes a site's atoms differ, the largest is given. An NQR line leaves out the hyperfine field of that order, which would split it.", "In our tests on five metals of lanthanides with 4f in the core, each relaxed in both codes, our DFT code's and VASP's gradients at atoms other than the lanthanide and Pt differed by up to a quarter, and small ones and their asymmetries by more.", "Any hyperfine field from the 4f moments of Pr is left out.", "The remaining notes are on the crystal's structure and ground state.", "Pr is calculated as trivalent, with its 4f electrons held in the core, so their moment and levels are left out. Its PAW file is pslibrary's, regenerated with an added f projector that was set by agreement with VASP.", "r²SCAN can give a metal moments that are too large, or that the real one lacks, and can choose the wrong order."], "caution": "Some of these results are doubtful; see the notes after them.", "values": {"sites": {"Pr1": {"Vzz_1e21_V_per_m2": null}, "Pr2": {"Vzz_1e21_V_per_m2": null}, "Mn": {"Vzz_1e21_V_per_m2": -1.36, "asymmetry": 0.0, "isotope": "55Mn", "quadrupole_coupling_size_MHz": 10.8, "highest_NQR_line_MHz": 3.24}, "As1": {"Vzz_1e21_V_per_m2": 1.24, "asymmetry": 0.0, "Vzz_axis": "along c", "isotope": "75As", "quadrupole_coupling_size_MHz": 9.31, "highest_NQR_line_MHz": 4.65}, "As2": {"Vzz_1e21_V_per_m2": -2.27, "asymmetry": 0.0, "Vzz_axis": "along c (towards a neighbouring Mn)", "isotope": "75As", "quadrupole_coupling_size_MHz": 17.1, "highest_NQR_line_MHz": 8.53}, "As3": {"Vzz_1e21_V_per_m2": 1.04, "asymmetry": 0.0, "Vzz_axis": "along c", "isotope": "75As", "quadrupole_coupling_size_MHz": 7.81, "highest_NQR_line_MHz": 3.91}}}, "structure": {"cell": {"a": 4.282, "c": 17.558}, "sites": [["Pr", "2c", 0, 0, 0.2965], ["Pr", "2d", "1/3", "2/3", 0.099], ["Mn", "2d", "1/3", "2/3", 0.5489], ["As", "1a", 0, 0, 0], ["As", "2d", "1/3", "2/3", 0.4057], ["As", "2d", "1/3", "2/3", 0.7987]], "relaxed_in": "r²SCAN", "starting_structure": "a calculated one from the Materials Project"}, "ground_state": {"method": "r²SCAN", "program": "our DFT code", "energy_above_hull_meV_per_atom": 0, "magnetic_order_without_4f_moments": "antiferromagnetic"}, "notes_on_the_results": {"notes": ["In 10²¹ V/m², Vzz comes out as −0.03 (asymmetry 0.00) at Pr1 and −0.03 (asymmetry 0.00) at Pr2. That isn't given as a value, since the 4f electrons are frozen as a round shell, which leaves out their own gradient.", "By Löwdin's projections, As1's p orbital along the axis of Vzz holds 1.33 electrons, and the two across it 1.34 each on average; As2's p orbital along the axis of Vzz holds 1.44 electrons, and the two across it 1.45 each on average; As3's p orbital along the axis of Vzz holds 1.33 electrons, and the two across it 1.34 each on average. These counts move charge from anions to cations, so they compare only between sites with like neighbours, and to about 0.03 electron. In our tests an imbalance of under 0.2 electron followed the gradient poorly.", "At Mn, a coarser mesh of k-points may change the gradient by up to a quarter, or by 0.04 × 10²¹ V/m² where it is small."]}, "run_times": {"this_property": ["Our DFT code, r²SCAN single point with electric field gradients, 2 runs (11 atoms, spin-polarised): 34 s (441 k-points) and 73 s (900 k-points) on 16 vCPUs (AMD EPYC).", "Our DFT code, r²SCAN single point (11 atoms, 432 k-points, spin-polarised): 54 s on 16 vCPUs (AMD EPYC).", "Together these used 43 vCPU-minutes."]}}